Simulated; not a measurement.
{"formula": "SrMoO4", "space_group": "C2/m", "property": "spin–orbit splittings at the band edges", "method": {"name": "r²SCAN with spin–orbit coupling", "program": "dft", "known_error": "In our tests on 11 semiconductors with no atom heavier than tellurium, r²SCAN's split-off energies were typically 5% under the measured ones (in Carrier and Wei, arXiv:cond-mat/0403409), while its gaps are usually too narrow, and its spin splittings have had only one test against measurement (Sakano et al., arXiv:1205.3005)."}, "notes": ["The bands, and so the gap, were made self-consistent with spin–orbit coupling, with no atom moved.", "The crystal has an inversion, which with time reversal keeps every level twofold, so no band's spins are split.", "Coordinates of k are in the reciprocal axes of the conventional cell.", "The remaining notes are on the crystal's structure and ground state.", "In a wide-gap oxide of Ti, V, Nb, Ta, Mo or W, the gap in r²SCAN is typically 0 to 15% below the measured edge of absorption, by our tests."], "values": {"r²SCAN_gap_without_the_coupling_eV": 4.55, "r²SCAN_gap_with_the_coupling_eV": 4.55, "valence_top_at": "near k = (0.17, 0, −0.33)", "conduction_bottom_at": "Γ", "valence_spin_splitting_meV": 0, "valence_spin_splitting_coefficient_α_eV_Å": 0, "conduction_spin_splitting_meV": 0, "conduction_spin_splitting_coefficient_α_eV_Å": 0}, "structure": {"cell": {"a": 11.4, "b": 10.529, "c": 7.698, "beta": 99.73}, "sites": [["Sr", "4g", 0, 0.1948, 0], ["Sr", "4i", 0.2219, 0, 0.3614], ["Mo", "4h", 0, 0.2468, 0.5], ["Mo", "4i", 0.266, 0, 0.8927], ["O", "4i", 0.146, 0, 0.0224], ["O", "4i", 0.2045, 0, 0.6688], ["O", "8j", 0.0502, 0.1551, 0.3308], ["O", "8j", 0.1171, 0.3418, 0.6035], ["O", "8j", 0.1485, 0.3631, 0.055]], "relaxed_in": "r²SCAN", "starting_structure": "a guess, made by putting other elements into another crystal's structure, and relaxing or resizing it with learned potentials"}, "ground_state": {"method": "r²SCAN", "program": "dft", "energy_above_hull_meV_per_atom": 100, "magnetic_order": "none"}, "notes_on_the_results": {"notes": ["Without the coupling, neither edge is a threefold level that lies clear of the other bands, so no split-off energy is given.", "The remaining notes are on the crystal's structure and ground state.", "The crystal lies 100 meV per atom above another structure of this formula, one from the Materials Project in space group I4_1/a."]}, "run_times": {"this_property": ["r²SCAN+SOC single point with band energies (24 atoms, 24 k-points, with a search for the band edges over many further k-points): 32 s on 16 vCPUs (AMD EPYC)."]}}